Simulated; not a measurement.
{"formula": "FeSeCl7", "space_group": "P1", "property": "Bader charges", "method": {"name": "r²SCAN+U+rVV10 (U = 2.5 eV on Fe), with Bader's analysis of the density", "program": "our DFT code", "known_error": "In our tests on over 100 crystals, our DFT code's and VASP's mean charges of an element differed by 0.01 e in the median, and by about 0.3 e at most, in perchlorates, where our DFT code's match a calculation with all the electrons."}, "notes": ["Sites are numbered by element in the order of the structure's list, and are given only where an element's atoms differ by 0.05 e or more.", "A Bader charge is not an oxidation state: in a salt it's usually smaller, and in an alloy it also counts how the atoms share the space.", "Our own script averages the atoms' charges, and gives any maximum of the density on a bond between two like atoms of a non-metal or metalloid to those atoms.", "The remaining notes are on the crystal's structure and ground state.", "In our tests on five chlorides and bromides, the gap in r²SCAN with a U was up to 1.5 eV too narrow.", "r²SCAN+U+rVV10 can choose the wrong magnetic order, or give one to a crystal that really has none."], "structure": {"cell": {"a": 6.281, "b": 8.143, "c": 9.666, "alpha": 85.2, "beta": 77.48, "gamma": 82.95}, "sites": [["Fe", "1a", 0, 0, 0], ["Fe", "1a", 0.2652, 0.4294, 0.4361], ["Se", "1a", 0.4577, 0.3916, 0.9554], ["Se", "1a", 0.6829, 0.8264, 0.4289], ["Cl", "1a", 0.0482, 0.6444, 0.5339], ["Cl", "1a", 0.1801, 0.3632, 0.2381], ["Cl", "1a", 0.1723, 0.5025, 0.8758], ["Cl", "1a", 0.222, 0.2193, 0.5894], ["Cl", "1a", 0.3467, 0.0579, 0.9491], ["Cl", "1a", 0.4285, 0.9244, 0.3152], ["Cl", "1a", 0.4841, 0.8082, 0.6411], ["Cl", "1a", 0.5687, 0.6193, 0.0018], ["Cl", "1a", 0.6104, 0.4901, 0.3883], ["Cl", "1a", 0.6817, 0.3559, 0.7534], ["Cl", "1a", 0.7822, 0.2159, 0.0941], ["Cl", "1a", 0.817, 0.0538, 0.4492], ["Cl", "1a", 0.9125, 0.9182, 0.8147], ["Cl", "1a", 0.9881, 0.7884, 0.1631]], "relaxed_in": "r²SCAN+U+rVV10 (U = 2.5 eV on Fe)", "starting_structure": "a measured one from the Crystallography Open Database"}, "values": {"mean_charges_e": {"Fe": 1.61, "Se": 1.35, "Cl": -0.42}, "charges_of_unlike_sites_e": {"Cl1": -0.56, "Cl2": -0.56, "Cl3": -0.25, "Cl4": -0.55, "Cl5": -0.56, "Cl6": -0.25, "Cl7": -0.24, "Cl8": -0.25, "Cl9": -0.56, "Cl10": -0.24, "Cl11": -0.55, "Cl12": -0.24, "Cl13": -0.54, "Cl14": -0.56}, "mean_basin_volumes_Å3": {"Fe": 11.3, "Se": 14.8, "Cl": 30.4}}, "ground_state": {"method": "r²SCAN+U+rVV10", "program": "our DFT code", "energy_above_hull_meV_per_atom": 19, "magnetic_order": "ferrimagnetic"}, "notes_on_the_results": {"notes": ["The remaining notes are on the crystal's structure and ground state.", "Its opposed Fe moments are equal, as in an antiferromagnet, and it counts as ferrimagnetic only because no symmetry relates their sites."]}, "run_times": {"this_property": ["Our DFT code, r²SCAN+U+rVV10 single point with Bader charges (18 atoms, 96 k-points, spin-polarised): 2.0 min on 16 vCPUs (AMD EPYC)."]}}